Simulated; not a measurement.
{"formula": "Y5Ag4Ga", "space_group": "P4/mmm", "property": "Bader charges", "method": {"name": "r²SCAN, with Bader's analysis of the density", "program": "our DFT code", "known_error": "In our tests on over 100 crystals, our DFT code's and VASP's mean charges of an element differed by 0.01 e in the median, and by about 0.3 e at most, in perchlorates, where our DFT code's match a calculation with all the electrons."}, "notes": ["Sites are numbered by element in the order of the structure's list, and are given only where an element's atoms differ by 0.05 e or more.", "A Bader charge is not an oxidation state: in a salt it's usually smaller, and in an alloy it also counts how the atoms share the space.", "Our own script averages the atoms' charges, and gives any maximum of the density on a bond between two like atoms of a non-metal or metalloid to those atoms.", "Electrons between the atoms, as in an electride, count as an atom's unless the density has a maximum there."], "structure": {"cell": {"a": 3.606, "c": 18.148}, "sites": [["Y", "1a", 0, 0, 0], ["Y", "2g", 0, 0, 0.2013], ["Y", "2g", 0, 0, 0.4029], ["Ag", "2h", 0.5, 0.5, 0.0996], ["Ag", "2h", 0.5, 0.5, 0.3022], ["Ga", "1d", 0.5, 0.5, 0.5]], "relaxed_in": "r²SCAN", "starting_structure": "a calculated one from the Alexandria database"}, "values": {"mean_charges_e": {"Y": 1.57, "Ag": -1.57, "Ga": -1.58}, "charges_of_unlike_sites_e": {"Y1": 1.59, "Y2": 1.6, "Y3": 1.53, "Ag1": -1.6, "Ag2": -1.54}, "mean_basin_volumes_Å3": {"Y": 17.2, "Ag": 30.2, "Ga": 29.3}}, "ground_state": {"method": "r²SCAN", "program": "our DFT code", "energy_above_hull_meV_per_atom": 17, "magnetic_order": "none"}, "run_times": {"this_property": ["Our DFT code, r²SCAN single point with Bader charges (10 atoms, 392 k-points): 36 s on 4 vCPUs (AMD EPYC)."]}}